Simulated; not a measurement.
{"formula": "TlGaOSe", "space_group": "Pca2_1", "property": "electric field gradients and quadrupole couplings", "method": {"name": "r²SCAN+rVV10", "program": "dft", "known_error": "In our tests on 74 crystals, 83 quadrupole couplings of various elements lay typically 10% from the measured ones, and within 25% four times in five, though small ones can be far off."}, "notes": ["The gradients are for atoms at rest. Vzz is the tensor's principal value of largest size. A coupling is the size of eQVzz/h, for the isotope's tabulated quadrupole moment Q (Stone, IAEA, INDC(NDS)-0833, 2021).", "Spin–orbit coupling is left out, which can move the gradients at and beside Tl. In our tests it moved some heavy elements' by next to nothing, and Bi's in Bi₂Se₃ by over half.", "We haven't compared a gradient at Tl with measurement, so the known error doesn't cover it.", "The remaining notes are on the crystal's structure and ground state.", "The gap in r²SCAN+rVV10 is typically 20 to 30% too narrow, by our tests.", "With spin–orbit coupling a gap in r²SCAN+rVV10 is usually too narrow, so it needn't be nearer the real one than the gap without."], "caution": "Some of these results are doubtful; see the notes after them.", "values": {"sites": {"Tl": {"Vzz_1e21_V_per_m2": 10.4, "asymmetry": 0.81}, "Ga": {"Vzz_1e21_V_per_m2": -5.21, "asymmetry": 0.58, "Vzz_axis": "at 66° to its shortest bond (to O)", "isotope": "69Ga", "quadrupole_coupling_size_MHz": 21.6, "highest_NQR_line_MHz": 11.4}, "O": {"Vzz_1e21_V_per_m2": -10.0, "asymmetry": 0.12, "isotope": "17O", "quadrupole_coupling_size_MHz": 6.22, "highest_NQR_line_MHz": 1.86}, "Se": {"Vzz_1e21_V_per_m2": 23.3, "asymmetry": 0.22}}}, "structure": {"cell": {"a": 5.715, "b": 11.6, "c": 5.301}, "sites": [["Tl", "4a", 0.0126, 0.1155, 0], ["Ga", "4a", 0.0875, 0.428, 0.4348], ["O", "4a", 0.1325, 0.4752, 0.097], ["Se", "4a", 0.0025, 0.7637, 0.9955]], "relaxed_in": "r²SCAN+rVV10", "starting_structure": "a calculated one from the Open Quantum Materials Database"}, "ground_state": {"method": "r²SCAN+rVV10", "program": "dft", "energy_above_hull_meV_per_atom": 59, "magnetic_order": "none"}, "notes_on_the_results": {"notes": ["By Löwdin's projections, Ga's p orbital along the axis of Vzz holds 0.53 electrons, and the two across it 0.40 each on average. These counts move charge from anions to cations, so they compare only between sites with like neighbours, and to about 0.03 electron. In our tests an imbalance of under 0.2 electron followed the gradient poorly.", "Where the asymmetry is near 1, Vzz's sign and axis say little.", "The remaining notes are on the crystal's structure and ground state.", "The crystal's relaxation began in space group P2_1 with 16 atoms in the primitive cell, and ended within 0.03 Å of the higher symmetry of space group Pca2_1."]}, "run_times": {"this_property": ["r²SCAN+rVV10 single point with electric field gradients (16 atoms, 120 k-points): 32 s on 16 vCPUs (Intel Xeon).", "r²SCAN+rVV10 single point (16 atoms, 120 k-points): 30 s on 16 vCPUs (Intel Xeon).", "Together these used 17 vCPU-minutes."]}}